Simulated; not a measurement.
{"material": "VAu₂ on SiGe(001)", "family": "metallic compounds on silicon and germanium", "design": {"semiconductor": "SiGe", "face": "(001)", "contact": "VAu2"}, "name": "VAu₂ on SiGe(001)", "semiconductor": "SiGe", "semiconductor_face": "(001)", "contact": "VAu2", "contact_structure": "relaxed from COD 1510476", "contact_space_group": "Cmcm", "spin": "none, so any magnetic order is left out", "terminating_element": null, "segregated_element": null, "method": "Periodic cells of alternating semiconductor and contact, each with two interfaces and its own orientation of the contact, which takes the strain. The learned potential PET-MAD chose each cell's endings and arrangement. Our DFT code then relaxed all but the semiconductor's middle in r²SCAN (PAW, 480 eV). A barrier joins r²SCAN's Fermi level to the bulk's HSE06 band edges through the electrostatic potential in that middle, with spin–orbit coupling in the valence edge. It and the interface energy are means of the cell's two interfaces. The interface energy is against the bulk semiconductor and the strained contact, whose strain energy is the learned potential's, at the chemical potentials given, which are in the middle of any range that is left free, and against the pure element for any added atoms. That with no reservoir has each cell at the potentials that favour it least, of those that the two crystals allow. A relaxation has settled once its forces are under 0.12 eV/Å and the next step promises under 0.03 eV, or once they are under 0.35 eV/Å and two steps have gained under 0.03 eV.", "check_against_measurements": {"summary": "This method failed its comparison with measurements on such contacts. Against published barriers of 12 compound contacts on Si and Ge, half of them sputtered nitrides and most with one reading, it was 0.30 eV off (root mean square). The difference between two contacts was 0.36 eV off, which is worse than the 0.26 eV of predicting none, and had the right sign in only 7 of 18 pairs that differ by 0.2 eV or more. Three of the nitrides, including the worst miss, had an amorphous layer at the interface, which the calculation lacks, but it fails without them too. SiGe and interface energies are unchecked. So these values are this method's, and aren't known to be a real contact's.", "properties": {}}, "notes": ["every interface is clean and at 0 K; the search lets the outer 3 to 4 Å of each crystal mix, which for a reactive metal can take up most or all of the contact, as that may be only 11 Å thick", "the search is short and can miss the lowest arrangement, and the barriers have no image lowering or band bending", "the k-mesh is shifted to leave out the zone's centre, so states at a band's very edge aren't sampled; a negative barrier means that the Fermi level lies in the band, and its size is rough", "VASP supplied the band edges' small steps from the k-mesh to the true extrema, and the spin–orbit shift", "SiGe is an ordered crystal, which stands for the alloy with equal parts"], "caution": "Some of these results are doubtful; see the notes after them.", "electron_barrier_eV": 0.71, "hole_barrier_eV": 0.32, "hse06_band_gap_eV": 1.03, "interface_energy_J_per_m2": 0.76, "interface_energy_with_no_reservoir_J_per_m2": 0.76, "values_are": "means over the cells", "cells_without_a_result": 0, "barrier_standard_error_eV": 0.1, "barrier_standard_error_is": "from the difference between a cell's two interfaces", "chemical_potentials_against_the_elements_eV": {"Si": 0.01, "Ge": 0.01, "V": 0.02, "Au": 0.02}, "cells": [{"contact_face": "(310)", "contact_strains_percent": [3.8, -5.6], "area_angstrom2": 76.9, "formula": "Au44Ge40Si45V24", "electron_barrier_eV": 0.73, "hole_barrier_eV": 0.3, "interface_energy_J_per_m2": 0.69, "rough_electron_barriers_at_the_semiconductors_upper_and_lower_faces_from_the_field_in_its_middle_eV": [0.93, 0.53], "k_mesh": [4, 4, 1], "largest_force_eV_per_angstrom": 0.117, "relaxation_settled": true, "thickest_mixed_layer_angstrom": 2.0, "contact_atoms": 68, "contact_atoms_over_3.6_angstrom_from_the_semiconductors": 39, "structure_from_the_learned_potential": {"lattice_angstrom": [[3.921, 7.841, 0.0], [-7.841, 3.921, 0.0], [-2.528, 3.521, 37.804]], "species": ["V", "Au", "Au", "Au", "V", "Au", "V", "Au", "Au", "Au", "V", "Au", "V", "Au", "V", "Au", "Au", "Si", "Si", "V", "Au", "Si", "Si", "Si", "Ge", "Ge", "Ge", "Ge", "Ge", "Si", "Si", "Si", "Si", "Si", "Ge", "Ge", "Ge", "Ge", "Ge", "Si", "Si", "Si", "Si", "Si", "Ge", "Ge", "Ge", "Ge", "Ge", "Si", "Si", "Si", "Si", "Si", "Ge", "Ge", "Ge", "Ge", "Ge", "Si", "Si", "Si", "Si", "Si", "Ge", "Ge", "Ge", "Ge", "Ge", "Si", "Si", "Si", "Si", "Si", "Ge", "Ge", "Ge", "Ge", "Ge", "Si", "Si", "Si", "Si", "Si", "Ge", "Ge", "Ge", "Ge", "Ge", "Si", "Si", "Si", "Si", "Si", "Ge", "Ge", "Ge", "Ge", "Ge", "Si", "Si", "Au", "Si", "V", "Si", "V", "V", "Au", "Au", "Au", "Si", "Au", "V", "V", "Au", "Au", "Au", "Au", "Au", "Au", "V", "V", "Au", "V", "V", "Au", "Au", "Au", "Au", "Au", "Au", "Au", "Au", "V", "V", "V", "V", "Au", "Au", "Au", "Au", "Au", "Au", "Au", "Au", "V", "V", "V", "V", "Au", "Au", "Au", "Au"], "cartesian_positions_angstrom": [[1.28, 4.943, -15.817], [2.754, 7.592, -15.709], [-1.267, 9.528, -15.615], [0.237, 2.401, -15.716], [-2.517, 6.757, -15.483], [-3.866, 4.367, -15.485], [-1.147, 4.577, -14.919], [-3.99, 9.12, -14.71], [-2.549, 1.952, -14.626], [0.064, 7.009, -14.536], [-5.126, 6.528, -14.472], [-6.445, 3.961, -14.272], [-3.164, 6.009, -13.289], [1.347, 4.673, -13.232], [-0.166, 2.151, -13.177], [-1.897, 8.349, -13.012], [2.379, 7.555, -12.903], [-2.236, 3.692, -12.872], [-4.234, 8.08, -12.141], [-5.897, 6.142, -12.113], [-4.491, 3.816, -11.935], [0.173, 7.735, -11.911], [-7.187, 3.961, -11.834], [-0.247, 3.908, -11.527], [-3.864, 5.977, -10.529], [-0.023, 9.682, -10.506], [-3.876, 9.83, -10.477], [-0.033, 5.954, -10.328], [0.008, 1.872, -10.256], [-1.932, 9.728, -9.056], [2.0, 5.92, -9.05], [-2.035, 1.934, -9.035], [-5.794, 5.928, -9.036], [-2.007, 5.92, -8.994], [-5.848, 3.895, -7.692], [-1.978, 3.914, -7.654], [1.978, 3.965, -7.639], [1.959, 7.842, -7.612], [-1.992, 7.851, -7.583], [-0.006, 7.836, -6.231], [-3.927, 3.916, -6.251], [-3.941, 7.846, -6.216], [0.031, 0.005, -6.265], [-0.003, 3.926, -6.262], [-3.921, 1.96, -4.852], [-3.921, 5.881, -4.852], [-3.921, 9.802, -4.852], [0.0, 1.96, -4.852], [0.0, 5.881, -4.852], [1.96, 5.881, -3.465], [-1.96, 1.96, -3.465], [-1.96, 5.881, -3.465], [-1.96, 9.802, -3.465], [-5.881, 5.881, -3.465], [1.96, 7.841, -2.079], [-1.96, 3.921, -2.079], [-1.96, 7.841, -2.079], [-5.881, 3.921, -2.079], [1.96, 3.921, -2.079], [-3.921, 7.841, -0.693], [0.0, 0.0, -0.693], [0.0, 3.921, -0.693], [0.0, 7.841, -0.693], [-3.921, 3.921, -0.693], [-3.921, 9.802, 0.693], [0.0, 1.96, 0.693], [0.0, 5.881, 0.693], [-3.921, 1.96, 0.693], [-3.921, 5.881, 0.693], [-1.96, 5.881, 2.079], [-1.96, 9.802, 2.079], [-5.881, 5.881, 2.079], [1.96, 5.881, 2.079], [-1.96, 1.96, 2.079], [-1.96, 7.841, 3.465], [-5.881, 3.921, 3.465], [1.96, 3.921, 3.465], [1.96, 7.841, 3.465], [-1.96, 3.921, 3.465], [0.0, 3.921, 4.852], [0.0, 7.841, 4.852], [-3.921, 3.921, 4.852], [-3.921, 7.841, 4.852], [0.0, 0.0, 4.852], [-0.036, 5.889, 6.227], [-3.922, 1.942, 6.28], [-3.914, 5.894, 6.247], [-3.848, 9.794, 6.239], [-0.07, 1.957, 6.244], [1.974, 5.84, 7.508], [-5.931, 5.91, 7.555], [-1.995, 1.984, 7.729], [-1.962, 5.886, 7.694], [-1.92, 9.716, 7.736], [-5.804, 3.967, 8.928], [1.968, 7.717, 8.958], [-5.731, 7.87, 8.918], [-1.868, 3.964, 9.115], [-2.055, 7.776, 9.304], [-3.865, 11.588, 10.265], [-3.907, 4.586, 10.316], [0.153, 4.433, 10.528], [0.333, 7.19, 10.698], [-4.351, 7.193, 10.867], [-3.299, 9.372, 10.926], [2.298, 5.883, 11.857], [-1.43, 8.208, 11.998], [-3.874, 2.907, 12.043], [0.136, 1.348, 12.056], [-2.456, 5.695, 12.132], [1.438, 3.616, 12.539], [1.404, 8.428, 12.758], [0.126, 6.035, 12.898], [-3.81, 7.999, 12.975], [-5.1, 5.377, 13.042], [-2.646, 10.555, 13.014], [-1.183, 3.466, 13.109], [2.091, 5.114, 14.548], [-1.805, 7.078, 14.554], [-0.462, 9.713, 14.617], [-3.172, 4.352, 14.711], [0.769, 2.425, 14.771], [3.395, 7.844, 14.692], [-5.728, 4.164, 15.463], [-1.817, 2.24, 15.466], [-4.464, 6.623, 15.512], [-0.575, 4.705, 15.544], [-3.165, 9.331, 15.56], [0.778, 7.351, 15.536], [-3.79, 3.162, 17.077], [0.149, 1.213, 17.119], [-2.444, 5.843, 17.221], [1.498, 3.885, 17.199], [-1.203, 8.306, 17.162], [2.712, 6.359, 17.2], [-3.748, 8.132, 17.944], [0.177, 6.162, 17.966], [-2.528, 10.584, 17.97], [1.385, 8.603, 17.982], [-5.11, 5.399, 18.125], [-1.193, 3.423, 18.088], [-1.787, 7.15, 19.572], [2.119, 5.155, 19.599], [-0.447, 9.806, 19.678], [3.428, 7.859, 19.718], [-3.139, 4.414, 19.702], [0.762, 2.418, 19.751], [-5.72, 4.225, 20.56], [-1.782, 2.269, 20.535], [-4.496, 6.704, 20.528], [-0.505, 4.685, 20.472], [-3.151, 9.449, 20.551], [0.794, 7.345, 20.7]]}, "structure_relaxed_in_r2scan": {"lattice_angstrom": [[3.921, 7.841, 0.0], [-7.841, 3.921, 0.0], [-2.614, 3.466, 37.645]], "species": ["V", "Au", "Au", "Au", "V", "Au", "V", "Au", "Au", "Au", "V", "Au", "V", "Au", "V", "Au", "Au", "Si", "Si", "V", "Au", "Si", "Si", "Si", "Ge", "Ge", "Ge", "Ge", "Ge", "Si", "Si", "Si", "Si", "Si", "Ge", "Ge", "Ge", "Ge", "Ge", "Si", "Si", "Si", "Si", "Si", "Ge", "Ge", "Ge", "Ge", "Ge", "Si", "Si", "Si", "Si", "Si", "Ge", "Ge", "Ge", "Ge", "Ge", "Si", "Si", "Si", "Si", "Si", "Ge", "Ge", "Ge", "Ge", "Ge", "Si", "Si", "Si", "Si", "Si", "Ge", "Ge", "Ge", "Ge", "Ge", "Si", "Si", "Si", "Si", "Si", "Ge", "Ge", "Ge", "Ge", "Ge", "Si", "Si", "Si", "Si", "Si", "Ge", "Ge", "Ge", "Ge", "Ge", "Si", "Si", "Au", "Si", "V", "Si", "V", "V", "Au", "Au", "Au", "Si", "Au", "V", "V", "Au", "Au", "Au", "Au", "Au", "Au", "V", "V", "Au", "V", "V", "Au", "Au", "Au", "Au", "Au", "Au", "Au", "Au", "V", "V", "V", "V", "Au", "Au", "Au", "Au", "Au", "Au", "Au", "Au", "V", "V", "V", "V", "Au", "Au", "Au", "Au"], "cartesian_positions_angstrom": [[1.309, 4.945, -15.731], [2.783, 7.62, -15.681], [-1.242, 9.555, -15.558], [0.297, 2.397, -15.662], [-2.472, 6.794, -15.381], [-3.831, 4.407, -15.456], [-1.134, 4.537, -14.835], [-3.969, 9.13, -14.679], [-2.536, 1.966, -14.635], [0.1, 6.98, -14.5], [-5.097, 6.568, -14.368], [-6.434, 3.948, -14.248], [-3.102, 6.0, -13.24], [1.361, 4.692, -13.134], [-0.168, 2.106, -13.159], [-1.867, 8.341, -13.026], [2.352, 7.579, -12.892], [-2.26, 3.628, -12.796], [-4.212, 8.052, -12.128], [-5.946, 6.145, -12.062], [-4.548, 3.846, -11.96], [0.165, 7.689, -11.876], [-7.218, 3.923, -11.802], [-0.291, 3.895, -11.499], [-3.87, 6.0, -10.537], [-0.035, 9.692, -10.534], [-3.874, 9.808, -10.461], [-0.044, 5.932, -10.289], [0.006, 1.837, -10.236], [-1.926, 9.717, -9.04], [1.998, 5.907, -9.036], [-2.053, 1.944, -9.043], [-5.791, 5.933, -9.015], [-2.021, 5.913, -8.971], [-5.85, 3.894, -7.69], [-1.99, 3.908, -7.643], [1.979, 3.959, -7.626], [1.947, 7.846, -7.626], [-1.985, 7.846, -7.569], [-0.002, 7.834, -6.227], [-3.932, 3.913, -6.242], [-3.937, 7.846, -6.211], [0.019, 0.008, -6.269], [-0.006, 3.924, -6.258], [-3.921, 1.96, -4.852], [-3.921, 5.881, -4.852], [-3.921, 9.802, -4.852], [0.0, 1.96, -4.852], [0.0, 5.881, -4.852], [1.96, 5.881, -3.465], [-1.96, 1.96, -3.465], [-1.96, 5.881, -3.465], [-1.96, 9.802, -3.465], [-5.881, 5.881, -3.465], [1.96, 7.841, -2.079], [-1.96, 3.921, -2.079], [-1.96, 7.841, -2.079], [-5.881, 3.921, -2.079], [1.96, 3.921, -2.079], [-3.921, 7.841, -0.693], [0.0, 0.0, -0.693], [0.0, 3.921, -0.693], [0.0, 7.841, -0.693], [-3.921, 3.921, -0.693], [-3.921, 9.802, 0.693], [0.0, 1.96, 0.693], [0.0, 5.881, 0.693], [-3.921, 1.96, 0.693], [-3.921, 5.881, 0.693], [-1.96, 5.881, 2.079], [-1.96, 9.802, 2.079], [-5.881, 5.881, 2.079], [1.96, 5.881, 2.079], [-1.96, 1.96, 2.079], [-1.96, 7.841, 3.465], [-5.881, 3.921, 3.465], [1.96, 3.921, 3.465], [1.96, 7.841, 3.465], [-1.96, 3.921, 3.465], [0.0, 3.921, 4.852], [0.0, 7.841, 4.852], [-3.921, 3.921, 4.852], [-3.921, 7.841, 4.852], [0.0, 0.0, 4.852], [-0.02, 5.894, 6.226], [-3.909, 1.949, 6.269], [-3.885, 5.894, 6.243], [-3.843, 9.805, 6.237], [-0.044, 1.958, 6.24], [1.986, 5.863, 7.516], [-5.894, 5.915, 7.55], [-1.974, 2.011, 7.708], [-1.942, 5.924, 7.691], [-1.907, 9.758, 7.721], [-5.762, 3.99, 8.954], [1.964, 7.756, 8.954], [-5.668, 7.876, 8.905], [-1.8, 3.994, 9.1], [-2.07, 7.841, 9.3], [-3.853, 11.58, 10.213], [-3.823, 4.647, 10.302], [0.234, 4.455, 10.521], [0.388, 7.192, 10.732], [-4.398, 7.186, 10.921], [-3.335, 9.381, 10.925], [2.37, 6.051, 12.042], [-1.486, 8.132, 11.946], [-3.824, 3.058, 12.135], [0.016, 1.14, 12.15], [-2.519, 5.687, 12.226], [1.464, 3.71, 12.543], [1.247, 8.485, 12.83], [0.096, 6.04, 12.9], [-3.829, 8.052, 13.027], [-5.207, 5.418, 13.046], [-2.57, 10.498, 13.034], [-1.09, 3.464, 13.079], [2.059, 5.077, 14.638], [-1.828, 7.086, 14.564], [-0.495, 9.691, 14.664], [-3.196, 4.33, 14.614], [0.764, 2.414, 14.816], [3.35, 7.774, 14.656], [-5.782, 4.095, 15.462], [-1.85, 2.179, 15.391], [-4.484, 6.583, 15.519], [-0.621, 4.673, 15.527], [-3.194, 9.3, 15.572], [0.731, 7.303, 15.555], [-3.788, 3.161, 17.034], [0.098, 1.152, 17.077], [-2.467, 5.81, 17.173], [1.46, 3.83, 17.181], [-1.236, 8.312, 17.134], [2.683, 6.327, 17.191], [-3.788, 8.066, 17.93], [0.136, 6.078, 17.95], [-2.562, 10.554, 17.96], [1.333, 8.552, 17.973], [-5.157, 5.322, 18.067], [-1.231, 3.337, 18.01], [-1.819, 7.114, 19.511], [2.087, 5.108, 19.564], [-0.498, 9.768, 19.595], [3.378, 7.811, 19.64], [-3.135, 4.396, 19.582], [0.756, 2.385, 19.643], [-5.825, 4.154, 20.485], [-1.848, 2.18, 20.457], [-4.529, 6.619, 20.463], [-0.562, 4.595, 20.373], [-3.207, 9.372, 20.484], [0.722, 7.246, 20.64]]}}, {"contact_face": "(010)", "contact_strains_percent": [4.3, -5.6], "area_angstrom2": 76.9, "formula": "Au41Ge38Si38V20", "electron_barrier_eV": 0.69, "hole_barrier_eV": 0.34, "interface_energy_J_per_m2": 0.83, "k_mesh": [4, 4, 1], "largest_force_eV_per_angstrom": 0.108, "relaxation_settled": true, "thickest_mixed_layer_angstrom": 1.4, "contact_atoms": 61, "contact_atoms_over_3.6_angstrom_from_the_semiconductors": 30, "structure_from_the_learned_potential": {"lattice_angstrom": [[3.921, 7.841, 0.0], [-7.841, 3.921, 0.0], [2.208, 0.29, 33.894]], "species": ["V", "V", "Au", "Au", "Au", "Au", "Au", "Au", "V", "Au", "V", "Au", "V", "Au", "Au", "Au", "V", "Ge", "Ge", "Au", "Ge", "Si", "Si", "Au", "Si", "Si", "Ge", "Ge", "Ge", "Ge", "Ge", "Si", "Si", "Si", "Si", "Si", "Ge", "Ge", "Ge", "Ge", "Ge", "Si", "Si", "Si", "Si", "Si", "Ge", "Ge", "Ge", "Ge", "Ge", "Si", "Si", "Si", "Si", "Si", "Ge", "Ge", "Ge", "Ge", "Ge", "Si", "Si", "Si", "Si", "Si", "Ge", "Ge", "Ge", "Ge", "Ge", "Si", "Si", "Si", "Si", "Si", "Ge", "Ge", "Ge", "Ge", "Ge", "Si", "Si", "Si", "Si", "Si", "Ge", "Ge", "Ge", "Ge", "Ge", "Au", "Au", "Si", "Si", "Si", "Si", "Au", "Au", "V", "V", "V", "Au", "Au", "V", "Au", "Au", "Au", "Au", "Au", "Au", "V", "V", "V", "V", "Au", "Au", "Au", "Au", "Au", "Au", "Au", "Au", "V", "V", "V", "V", "Au", "Au", "Au", "Au", "Au", "Au", "Au", "Au", "V", "V"], "cartesian_positions_angstrom": [[-0.269, 3.619, -13.618], [-4.211, 5.549, -13.523], [1.073, 6.206, -13.479], [-1.636, 10.662, -13.476], [-1.606, 0.982, -13.421], [-2.877, 8.245, -13.152], [-6.777, 5.29, -12.847], [-1.572, 5.834, -12.708], [-4.263, 10.547, -12.675], [-2.845, 3.332, -12.639], [-0.23, 8.454, -12.635], [-5.558, 7.81, -12.571], [1.428, 7.398, -11.102], [-5.055, 4.06, -10.982], [-0.134, 3.227, -10.891], [-3.74, 6.516, -10.811], [-1.456, 7.858, -10.713], [0.228, 9.728, -10.48], [-4.02, 9.533, -10.434], [-0.093, 0.486, -10.487], [-0.116, 5.643, -10.257], [-1.682, 1.964, -9.156], [-1.91, 9.751, -9.08], [-5.9, 5.922, -9.124], [-2.181, 5.921, -9.016], [1.959, 5.897, -8.908], [-1.988, 3.898, -7.684], [-5.873, 3.9, -7.682], [-1.928, 7.832, -7.591], [1.988, 7.924, -7.608], [1.933, 3.907, -7.593], [0.027, 7.848, -6.229], [-3.925, 3.899, -6.268], [-3.933, 7.853, -6.245], [0.03, -0.009, -6.249], [-0.035, 3.933, -6.254], [-3.921, 1.96, -4.852], [-3.921, 5.881, -4.852], [-3.921, 9.802, -4.852], [0.0, 1.96, -4.852], [0.0, 5.881, -4.852], [1.96, 5.881, -3.465], [-1.96, 1.96, -3.465], [-1.96, 5.881, -3.465], [-1.96, 9.802, -3.465], [-5.881, 5.881, -3.465], [1.96, 7.841, -2.079], [-1.96, 3.921, -2.079], [-1.96, 7.841, -2.079], [-5.881, 3.921, -2.079], [1.96, 3.921, -2.079], [-3.921, 7.841, -0.693], [0.0, 0.0, -0.693], [0.0, 3.921, -0.693], [0.0, 7.841, -0.693], [-3.921, 3.921, -0.693], [-3.921, 9.802, 0.693], [0.0, 1.96, 0.693], [0.0, 5.881, 0.693], [-3.921, 1.96, 0.693], [-3.921, 5.881, 0.693], [-1.96, 5.881, 2.079], [-1.96, 9.802, 2.079], [-5.881, 5.881, 2.079], [1.96, 5.881, 2.079], [-1.96, 1.96, 2.079], [-1.96, 7.841, 3.465], [-5.881, 3.921, 3.465], [1.96, 3.921, 3.465], [1.96, 7.841, 3.465], [-1.96, 3.921, 3.465], [0.0, 3.921, 4.852], [0.0, 7.841, 4.852], [-3.921, 3.921, 4.852], [-3.921, 7.841, 4.852], [0.0, 0.0, 4.852], [-0.029, 5.874, 6.268], [-3.919, 1.959, 6.202], [-3.89, 5.884, 6.269], [-3.978, 9.813, 6.245], [0.061, 1.947, 6.247], [-1.979, 9.817, 7.549], [-1.939, 1.938, 7.553], [-5.824, 5.902, 7.7], [1.905, 5.85, 7.696], [-1.96, 5.876, 7.726], [-1.987, 7.93, 8.995], [-1.942, 3.822, 9.0], [-5.802, 3.897, 9.041], [1.868, 7.854, 9.039], [-5.882, 7.838, 9.192], [-0.121, 3.486, 10.677], [-3.802, 8.26, 10.68], [-3.57, 3.405, 10.71], [-0.359, 8.341, 10.705], [3.307, 6.666, 10.949], [-7.229, 5.087, 10.963], [0.666, 6.086, 11.191], [-4.59, 5.659, 11.205], [-2.078, 10.811, 11.357], [-1.847, 0.937, 11.354], [-0.005, 9.79, 12.63], [-1.405, 7.139, 12.781], [-2.526, 4.599, 12.8], [3.917, 7.83, 12.95], [-5.228, 9.071, 13.017], [1.301, 2.679, 13.029], [-1.372, 2.273, 13.664], [-2.556, 9.46, 13.662], [1.295, 7.593, 13.717], [-5.225, 4.143, 13.725], [-0.02, 4.934, 13.792], [-3.904, 6.826, 13.792], [1.966, 3.918, 15.367], [-1.96, 5.876, 15.23], [3.292, 6.562, 15.487], [-0.636, 8.538, 15.488], [0.616, 1.246, 15.501], [-3.295, 3.189, 15.498], [-3.277, 8.087, 16.169], [0.599, 6.15, 16.16], [-4.528, 5.601, 16.143], [-0.636, 3.66, 16.139], [-1.969, 10.756, 16.308], [1.945, 8.799, 16.311], [3.911, 7.815, 17.824], [0.003, 9.786, 17.849], [1.349, 2.677, 17.944], [-2.587, 4.645, 17.973], [2.587, 5.18, 17.944], [-1.313, 7.126, 18.034], [-5.273, 4.193, 18.611], [-1.322, 2.244, 18.623], [-2.547, 9.494, 18.701], [1.317, 7.576, 18.674], [-3.892, 6.902, 18.82], [-0.011, 4.868, 18.844]]}, "structure_relaxed_in_r2scan": {"lattice_angstrom": [[3.921, 7.841, 0.0], [-7.841, 3.921, 0.0], [2.134, 0.249, 33.792]], "species": ["V", "V", "Au", "Au", "Au", "Au", "Au", "Au", "V", "Au", "V", "Au", "V", "Au", "Au", "Au", "V", "Ge", "Ge", "Au", "Ge", "Si", "Si", "Au", "Si", "Si", "Ge", "Ge", "Ge", "Ge", "Ge", "Si", "Si", "Si", "Si", "Si", "Ge", "Ge", "Ge", "Ge", "Ge", "Si", "Si", "Si", "Si", "Si", "Ge", "Ge", "Ge", "Ge", "Ge", "Si", "Si", "Si", "Si", "Si", "Ge", "Ge", "Ge", "Ge", "Ge", "Si", "Si", "Si", "Si", "Si", "Ge", "Ge", "Ge", "Ge", "Ge", "Si", "Si", "Si", "Si", "Si", "Ge", "Ge", "Ge", "Ge", "Ge", "Si", "Si", "Si", "Si", "Si", "Ge", "Ge", "Ge", "Ge", "Ge", "Au", "Au", "Si", "Si", "Si", "Si", "Au", "Au", "V", "V", "V", "Au", "Au", "V", "Au", "Au", "Au", "Au", "Au", "Au", "V", "V", "V", "V", "Au", "Au", "Au", "Au", "Au", "Au", "Au", "Au", "V", "V", "V", "V", "Au", "Au", "Au", "Au", "Au", "Au", "Au", "Au", "V", "V"], "cartesian_positions_angstrom": [[-0.153, 3.757, -13.506], [-4.138, 5.554, -13.466], [1.145, 6.27, -13.355], [-1.535, 10.761, -13.417], [-1.534, 0.986, -13.303], [-2.762, 8.304, -13.153], [-6.704, 5.385, -12.813], [-1.542, 5.897, -12.662], [-4.123, 10.553, -12.682], [-2.746, 3.361, -12.616], [-0.173, 8.51, -12.613], [-5.431, 7.88, -12.595], [1.27, 7.498, -10.972], [-4.991, 4.113, -10.932], [-0.124, 3.202, -10.813], [-3.742, 6.627, -10.772], [-1.386, 7.852, -10.611], [0.228, 9.818, -10.467], [-4.017, 9.613, -10.422], [-0.082, 0.487, -10.515], [-0.134, 5.598, -10.271], [-1.688, 1.912, -9.141], [-1.941, 9.724, -9.006], [-5.905, 5.896, -9.094], [-2.208, 5.894, -9.02], [1.953, 5.855, -8.912], [-1.993, 3.869, -7.692], [-5.89, 3.874, -7.659], [-1.937, 7.767, -7.569], [1.948, 7.895, -7.621], [1.917, 3.888, -7.586], [0.016, 7.839, -6.215], [-3.928, 3.899, -6.263], [-3.953, 7.854, -6.237], [-0.006, -0.012, -6.25], [-0.042, 3.934, -6.244], [-3.921, 1.96, -4.852], [-3.921, 5.881, -4.852], [-3.921, 9.802, -4.852], [0.0, 1.96, -4.852], [0.0, 5.881, -4.852], [1.96, 5.881, -3.465], [-1.96, 1.96, -3.465], [-1.96, 5.881, -3.465], [-1.96, 9.802, -3.465], [-5.881, 5.881, -3.465], [1.96, 7.841, -2.079], [-1.96, 3.921, -2.079], [-1.96, 7.841, -2.079], [-5.881, 3.921, -2.079], [1.96, 3.921, -2.079], [-3.921, 7.841, -0.693], [0.0, 0.0, -0.693], [0.0, 3.921, -0.693], [0.0, 7.841, -0.693], [-3.921, 3.921, -0.693], [-3.921, 9.802, 0.693], [0.0, 1.96, 0.693], [0.0, 5.881, 0.693], [-3.921, 1.96, 0.693], [-3.921, 5.881, 0.693], [-1.96, 5.881, 2.079], [-1.96, 9.802, 2.079], [-5.881, 5.881, 2.079], [1.96, 5.881, 2.079], [-1.96, 1.96, 2.079], [-1.96, 7.841, 3.465], [-5.881, 3.921, 3.465], [1.96, 3.921, 3.465], [1.96, 7.841, 3.465], [-1.96, 3.921, 3.465], [0.0, 3.921, 4.852], [0.0, 7.841, 4.852], [-3.921, 3.921, 4.852], [-3.921, 7.841, 4.852], [0.0, 0.0, 4.852], [-0.011, 5.874, 6.269], [-3.92, 1.96, 6.184], [-3.913, 5.887, 6.27], [-3.971, 9.809, 6.237], [0.049, 1.953, 6.24], [-1.966, 9.787, 7.532], [-1.956, 1.972, 7.535], [-5.852, 5.889, 7.712], [1.929, 5.868, 7.708], [-1.962, 5.88, 7.695], [-1.974, 7.904, 8.992], [-1.952, 3.856, 8.994], [-5.828, 3.846, 9.02], [1.904, 7.907, 9.02], [-5.882, 7.842, 9.215], [-0.135, 3.49, 10.701], [-3.791, 8.262, 10.703], [-3.606, 3.431, 10.665], [-0.318, 8.326, 10.663], [3.325, 6.648, 10.983], [-7.235, 5.118, 11.005], [0.703, 6.075, 11.221], [-4.624, 5.679, 11.243], [-2.08, 10.927, 11.356], [-1.842, 0.831, 11.359], [0.0, 9.797, 12.57], [-1.416, 7.155, 12.741], [-2.517, 4.585, 12.762], [3.916, 7.833, 13.046], [-5.204, 9.054, 13.09], [1.273, 2.7, 13.107], [-1.396, 2.26, 13.642], [-2.531, 9.48, 13.634], [1.269, 7.556, 13.713], [-5.201, 4.184, 13.725], [-0.079, 4.976, 13.772], [-3.852, 6.789, 13.779], [1.977, 3.922, 15.448], [-1.959, 5.874, 15.247], [3.298, 6.561, 15.51], [-0.634, 8.536, 15.496], [0.624, 1.258, 15.531], [-3.285, 3.203, 15.506], [-3.265, 8.098, 16.129], [0.602, 6.152, 16.142], [-4.531, 5.61, 16.133], [-0.622, 3.652, 16.107], [-1.96, 10.758, 16.282], [1.956, 8.801, 16.278], [3.917, 7.825, 17.832], [-0.002, 9.791, 17.849], [1.351, 2.674, 17.988], [-2.58, 4.641, 17.941], [2.592, 5.199, 17.938], [-1.308, 7.128, 18.031], [-5.263, 4.205, 18.576], [-1.31, 2.251, 18.586], [-2.574, 9.488, 18.632], [1.325, 7.565, 18.621], [-3.892, 6.911, 18.704], [-0.009, 4.851, 18.776]]}}], "notes_on_the_results": {"notes": ["at hole barriers under 0.13 eV the Fermi level is inside r²SCAN's own valence band, whose holes may hold the barrier up", "in 1 of its 2 cells the two crystals have mixed, so the interface isn't abrupt: the barrier there is that of the mixed layer found, and not of the contact's own crystal and face, and the interface energy includes the heat of that reaction, as far as this thin cell and short search let it go"]}, "run_times": ["structure search with the learned potential PET-MAD, 4 runs (137 to 204 atoms): 539 to 1,331 s each on 16 vCPUs (AMD EPYC, Intel Xeon).", "r²SCAN relaxation in our DFT code, 2 runs (137 to 153 atoms): 191 to 274 s each on 16 vCPUs (AMD EPYC, Intel Xeon).", "r²SCAN single point in our DFT code (153 atoms): 2,375 s on 16 vCPUs (Intel Xeon).", "r²SCAN single point in our DFT code (137 atoms): 370 s on 16 vCPUs (Intel Xeon)."]}